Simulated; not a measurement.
{"property": "how strain changes a hop's barrier", "host": "wurtzite AlN", "formula": "AlN", "defect": "Ga on a site of Al paired with a vacancy of Al", "symbol": "Ga_Al–v_Al", "method": "Plane-wave PAW DFT, in a supercell of 160 sites with one k-point away from Γ, Gaussian smearing of 0.01 eV and no symmetry, at 0 K and without vibrations, dispersion or spin–orbit coupling. The starts are the lowest form and the highest saddle of the lowest path for long-range travel that a search with elastic bands had found in r²SCAN, without strain and with an older build. That path keeps the vacancy within 4.4 Å of the guest. r²SCAN relaxed the atoms to 0.005 eV/Å without strain, and to 0.01 at each strain of the series. The saddle, to twice those forces, came from a minimum-mode search that tested its curvature and order once but not its ends, and was mostly followed by relaxations across that mode and our own Newton steps along it. HSE06 and PBEsol each moved the atoms again, without strain. Each method has its own lattice and elastic constants, and its cutoff's middle is 570 eV in r²SCAN, 510 eV in HSE06 and 510 eV in PBEsol. Each relaxed cell was searched for lower electronic states. A strained one starts from the unstrained structure and magnetic order, so another form may come lower under strain. Dipoles come from the stress less the perfect supercell's, averaged over the defect's own symmetry. Charged formation energies have Kumagai and Oba's correction, with r²SCAN's static permittivity and its slope in the strain. Their dipoles take the band edge's own slope, in place of the program's estimated offset. A barrier is a plain difference of energies.", "known_error": "This kind missed its check against measurements. The main methods missed five measured migration volumes, all small, by 93% of their mean size on average. Only one was in a host with a gap, germanium, where r²SCAN has the right sign but over twice the size. No saddle's anisotropy was checked. A migration volume can depend on the supercell's size, mostly in oxides and Ge. In r²SCAN a larger supercell changed 13 of 77 migration volumes by over 10% and 0.5 Å³, with a median of 19% among those. Ten of them were among the 32 in oxides, and two among the five in Ge.", "definitions": "Strain and stress are positive in tension. The conventional cell's a lies along x and its b in the plane of x and y, and tensors are listed as xx, yy, zz, yz, xz and xy. The elastic dipole is minus the formation energy's slope in the strain, with the atoms' chemical potentials fixed. The relaxation volume is that energy's slope in the pressure, where 1 Å³ is 6.24 meV/GPa. It's the crystal's change of volume at a fixed number of sites. An atom's listed neighbours are only its nearest, and may leave out bonds that are over about a tenth longer. So these volumes and the series leave out the new site that a vacancy's atom may take elsewhere, which its formation volume and enthalpy would include. A charged defect's values depend on where its electrons go, and have the Fermi level tied to the valence band's top unless they name the conduction band. Where a strain splits either edge, dipoles and slopes take its mean. The barrier is the saddle's energy over the lowest form's, which needn't lie beside it, and leaves out the defect's formation. The migration dipole is the saddle's less the mean over the lowest form's orientations, and a positive migration volume means that pressure raises the barrier. Under biaxial strain the crystal is a film on the named plane with a free face, and under uniaxial stress a bar along the named direction with free sides, both by linear elasticity. Slopes are for the printed orientation under each equivalent plane or direction. The series takes at each sign the one that lowers the energy most, as if the defect could turn, and does so for the form and the saddle separately, so it gives the easiest copy of this hop, which needn't be enough for long-range travel. The barrier's slopes hold only while a strain splits the lowest form's orientations by less than kT.", "notes": ["Another saddle on the path lay within 0.15 eV of this one, and could become the highest under strain.", "Another form lay within 0.15 eV of the lowest, and could fall below it under strain.", "This charge needn't be the stable one at a given Fermi level.", "Without strain, one such path runs only within one plane, or any equivalent one, and the search found none as low that spreads further."], "host_crystal": {"space_group": "P6_3mc", "a_b_c_Å": {"r²SCAN": [3.107, 3.107, 4.979], "HSE06": [3.105, 3.105, 4.968], "PBEsol": [3.113, 3.113, 4.982]}, "volume_per_atom_Å3": {"r²SCAN": 10.41, "HSE06": 10.37, "PBEsol": 10.45}, "bulk_modulus_GPa": {"r²SCAN": 210, "HSE06": 212, "PBEsol": 200}, "elastic_constants_in_r²SCAN_GPa": {"C11": 407, "C12": 137, "C13": 105, "C33": 383, "C44": 123, "C66": 135}, "band_gap_eV": {"r²SCAN": 4.91, "HSE06": 5.62, "PBEsol": 4.11}, "gap_under_pressure_meV_per_GPa": {"r²SCAN": 42.1, "HSE06": 43.7, "PBEsol": 41.2}}, "lowest_form": {"charge": -3, "net_spin_μB": 0, "structure_in_r²SCAN": {"point_group_within_0.1_Å": "m", "in_words": "One Ga has 4 N at 1.93 to 1.96 Å, and lies on a site of Al, which in the perfect crystal has 4 neighbours at a mean 1.89 Å. A site of Al, which in the perfect crystal has 4 neighbours at a mean 1.89 Å, is empty, with 3 N at 2.09 to 2.10 Å and 1 N at 2.35 Å from its middle. The host's other largest moves are N by 0.45 Å.", "nearest_atoms_Å": ["Ga 1.55 -0.89 -1.23", "N -0.02 -1.82 -1.88", "N 1.56 0.93 -1.88", "N 1.57 -0.91 0.71", "N 3.15 -1.82 -1.86", "N -3.27 1.89 0.61", "N 0.18 1.89 0.61", "N -1.54 -1.11 0.60", "N -1.55 0.89 3.58"]}, "Bader_charges_and_volumes_in_r²SCAN": "Ga +1.64 e and 8.9 Å³; the perfect host's Al +2.50 e and 3.7 Å³; the perfect host's N -2.50 e and 17.1 Å³", "elastic_dipole_eV": {"r²SCAN": [24.2, 24.2, -10.3, 0.0, 0.0, 0.0], "HSE06": [25.1, 25.1, -9.4, 0.0, -0.1, 0.0], "PBEsol": [23.2, 23.2, -11.3, 0.0, -0.1, 0.0]}, "relaxation_volume_Å3": {"r²SCAN": 8.6, "HSE06": 9.2, "PBEsol": 8.1}, "relaxation_volume_with_the_Fermi_level_at_the_conduction_band_Å3": {"r²SCAN": -11.6, "HSE06": -11.8, "PBEsol": -11.7}}, "saddle": {"charge": -3, "net_spin_μB": 0, "structure_in_r²SCAN": {"point_group_within_0.1_Å": "1", "in_words": "One Ga has 4 N at 1.90 to 1.97 Å, and lies on a site of Al, which in the perfect crystal has 4 neighbours at a mean 1.89 Å. One Al lies between the sites, with 1 N at 1.75 Å and 1 Al at 2.54 Å. A site of Al, which in the perfect crystal has 4 neighbours at a mean 1.89 Å, is empty, with 4 N at 1.92 to 2.12 Å from its middle. A site of Al, which in the perfect crystal has 4 neighbours at a mean 1.89 Å, is empty, with 4 N at 1.93 to 2.08 Å from its middle.", "nearest_atoms_Å": ["Al 0.35 0.28 -0.40", "Ga -1.66 -0.38 1.80", "N 1.58 -0.47 -1.40", "N -0.04 -1.18 1.21", "N -0.24 2.21 -1.24", "N -1.66 -0.24 -1.24", "N -3.26 -1.31 1.19", "N -1.73 1.48 1.20", "N 1.32 1.30 1.25", "N -1.69 -0.38 3.77", "N 3.15 2.39 -1.33", "N -0.11 -3.31 -1.34", "Al -1.85 1.50 -0.71"]}, "Bader_charges_and_volumes_in_r²SCAN": "Ga +1.64 e and 8.8 Å³; Al +2.48 e and 4.1 Å³", "elastic_dipole_eV": {"r²SCAN": [22.6, 14.6, -10.1, 1.4, -2.5, -7.2], "HSE06": [23.2, 15.1, -9.4, 1.4, -2.4, -7.2], "PBEsol": [21.0, 13.6, -11.1, 1.2, -2.2, -6.8]}, "relaxation_volume_Å3": {"r²SCAN": 6.0, "HSE06": 6.4, "PBEsol": 5.2}, "relaxation_volume_with_the_Fermi_level_at_the_conduction_band_Å3": {"r²SCAN": -14.3, "HSE06": -14.6, "PBEsol": -14.6}}, "hop": {"largest_moves_between_its_ends": "Al by (-1.5, -2.6, 0.0) Å", "barrier_eV": {"r²SCAN": 2.21, "HSE06": 2.21, "PBEsol": 2.01}, "migration_dipole_eV": {"r²SCAN": [-1.6, -9.7, 0.2, 1.4, -2.5, -7.2], "HSE06": [-2.0, -10.0, 0.1, 1.4, -2.4, -7.2], "PBEsol": [-2.1, -9.6, 0.2, 1.2, -2.2, -6.8]}, "migration_volume_Å3": {"r²SCAN": -2.7, "HSE06": -2.8, "PBEsol": -2.9}, "slopes_of_the_barrier": {"meV_per_%_of_biaxial_strain": {"(0 0 1)": {"r²SCAN": 114, "HSE06": 121, "PBEsol": 119}}, "meV_per_%_of_strain_under_uniaxial_stress": {"[1 0 0]": {"r²SCAN": -11, "HSE06": -9, "PBEsol": -7}, "[1 1 0]": {"r²SCAN": 147, "HSE06": 150, "PBEsol": 143}, "[0 1 0]": {"r²SCAN": -14, "HSE06": -12, "PBEsol": -11}}}, "classical_rates_with_an_assumed_prefactor_of_1e13_per_s": {"at_400_°C": {"log10_of_hops_per_s": {"r²SCAN": -3.5, "HSE06": -3.6, "PBEsol": -2.0}, "factor_at_1_GPa_of_pressure": {"r²SCAN": 1.3, "HSE06": 1.4, "PBEsol": 1.4}, "range_of_the_methods_in_decades": 1.5}, "at_1000_°C": {"log10_of_hops_per_s": {"r²SCAN": 4.3, "HSE06": 4.2, "PBEsol": 5.1}, "factor_at_1_GPa_of_pressure": {"r²SCAN": 1.2, "HSE06": 1.2, "PBEsol": 1.2}, "range_of_the_methods_in_decades": 0.8}}}, "agreement_of_the_methods": "Each of the defect's volumes and slopes has 3 methods. Of the 9 that aren't close to zero, they agree on every sign, and their range is a median 7% of the largest size.", "series_in_r²SCAN": {"hydrostatic_pressure": {"volume_change_%": [-1.5, 0.0, 1.5], "pressure_GPa": [3.24, 0.0, -3.05], "lowest_form": {"mean_distance_from_Ga_to_its_4_nearest_N_Å": [1.932, 1.942, 1.951], "mean_distance_from_an_empty_site_of_Al_to_its_neighbours_Å": [2.13, 2.158, 2.186]}, "saddle": {"mean_distance_from_Ga_to_its_4_nearest_N_Å": [1.93, 1.939, 1.948], "mean_distance_from_an_empty_site_of_Al_to_its_neighbours_less_any_that_has_left_its_site_Å": [1.976, 1.994, 2.013]}, "barrier_eV": [2.157, 2.21, 2.261]}, "biaxial_strain_on_(0 0 1)": {"strain_%": [-2.0, -1.0, 0.0, 1.0, 2.0], "stress_GPa": [-10.58, -5.08, 0.0, 4.68, 8.97], "volume_change_per_unit_strain": 1.45, "lowest_form": {"mean_distance_from_Ga_to_its_4_nearest_N_Å": [1.924, 1.933, 1.942, 1.951, 1.96], "mean_distance_from_an_empty_site_of_Al_to_its_neighbours_Å": [2.088, 2.122, 2.158, 2.189, 2.218]}, "saddle": {"mean_distance_from_Ga_to_its_4_nearest_N_Å": [1.922, 1.93, 1.939, 1.948, 1.958], "mean_distance_from_an_empty_site_of_Al_to_its_neighbours_less_any_that_has_left_its_site_Å": [1.958, 1.976, 1.994, 2.013, 2.033]}, "barrier_eV": [1.993, 2.098, 2.21, 2.324, 2.437]}, "uniaxial_stress_along_[1 0 0]_unless_another_is_named": {"strain_%": [-1.0, 0.0, 1.0], "stress_GPa": [-3.56, 0.0, 3.39], "volume_change_per_unit_strain": 0.52, "lowest_form": {"mean_distance_from_Ga_to_its_4_nearest_N_Å": [1.939, 1.942, 1.945], "mean_distance_from_an_empty_site_of_Al_to_its_neighbours_Å": [2.146, 2.158, 2.17]}, "saddle": {"direction": ["[1 1 0]", null, "[0 1 0]"], "mean_distance_from_Ga_to_its_4_nearest_N_Å": [1.936, 1.939, 1.942], "mean_distance_from_an_empty_site_of_Al_to_its_neighbours_less_any_that_has_left_its_site_Å": [1.988, 1.994, 2.002]}, "barrier_eV": [2.063, 2.21, 2.195]}}, "run_times": ["r²SCAN relaxation and search for lower states of the perfect supercell, in the DFT code (160 atoms): 79 s on 8 vCPUs (AMD EPYC).", "r²SCAN relaxation and search for lower states, in the DFT code (159 atoms): 94 s on 8 vCPUs (AMD EPYC).", "r²SCAN relaxations and searches for lower states under strain of the perfect supercell, in the DFT code, 5 runs (160 atoms): 119 to 241 s each on 8 vCPUs (AMD EPYC).", "r²SCAN relaxations and searches for lower states under strain, in the DFT code (159 atoms): 639 s on 8 vCPUs (AMD EPYC).", "r²SCAN saddle search and search for lower states, in the DFT code (159 atoms): 394 s on 8 vCPUs (AMD EPYC).", "r²SCAN saddle searches and searches for lower states under strain, in the DFT code (159 atoms): 1,555 s on 8 vCPUs (Intel Xeon).", "HSE06 relaxation and search for lower states of the perfect supercell, in the DFT code (160 atoms): 27 s on one H200.", "HSE06 relaxation and search for lower states, in the DFT code (159 atoms): 26 s on one H100.", "HSE06 saddle search and search for lower states, in the DFT code (159 atoms): 26 s on one H200.", "PBEsol relaxation and search for lower states of the perfect supercell, in the DFT code (160 atoms): 36 s on 8 vCPUs (AMD EPYC).", "PBEsol relaxation and search for lower states, in the DFT code (159 atoms): 67 s on 8 vCPUs (AMD EPYC).", "PBEsol saddle search and search for lower states, in the DFT code (159 atoms): 79 s on 8 vCPUs (AMD EPYC)."]}